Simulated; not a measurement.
{"material": "amorphous SiO₂/largely crystalline HfO₂ with an oxide layer of 75% Dy and 25% Ti", "family": "dipole layers between amorphous silica and largely crystalline hafnia", "design": {"dopant": "Dy", "codopant": "Ti", "share": 25}, "added_cations_1e14_per_cm2": {"Dy": 5.44, "Ti": 1.81}, "method": "Learned potentials made this structure. NEP89 quenched the two films, and PET-MAD relaxed them, and then, with every mass set to 25 u, melted the middle of the stack at 5000 K, held it at 3200 K for 4.5 ps, cooled it to 1400 K in 9 ps and then to 100 K, and relaxed it. r²SCAN in our DFT code at 500 eV (PAW, Γ point, dipole correction) then relaxed it for up to 12 steps, towards 0.12 eV/Å. Atoms tagged 0 stayed where the potentials put them, and those tagged 2 moved as one body. The undoped stacks' and crystalline oxides' values were calculated beforehand in our DFT code, with the same PAW files. A threshold shift is the vacuum step of a blank, which is the same stack with a layer of HfO₂, less this stack's. The learned potential is poor for open 4f shells, so it melted Y in place of Dy, and only the DFT relaxation tells the two apart. There Dy is trivalent, with its 4f electrons held in the core, so their levels are left out of the gap.", "check_against_measurements": "This method missed its check: for six elements, differences between mean shifts were 0.32 V off, where 0.25 was allowed and predicting no change gives 0.44. That supports a large change's direction, and not its size. The other quantities are unchecked. Measured with Dy alone, in other stacks: about −0.25 V from a 1 nm cap, of which an unknown share reached the interface (Van Elshocht et al., Journal of Vacuum Science and Technology B 27, 209, 2009). Measured with Ti alone, in other stacks: about +0.25 V for 1 nm of its oxide (Maeng et al., Applied Physics Letters 96, 082905, 2010).", "limits": "There is no silicon channel, gate metal or fixed charge, and the layer was put at the interface by hand. The potentials have no explicit long-range electrostatics. PET-MAD's energies favour large dipoles more than r²SCAN's do, so it probably exaggerates differences between layers. The slab's free faces can set its gap. The melt's height is fixed by an assumed volume for each oxide, which the added thickness mostly repeats.", "note": "This is one small glass. Its step scatters from glass to glass by 0.6 to 1.2 V, depending on the layer, so only the mean of many is a prediction. A state's shares are as our DFT code divides it among the atoms, and another division would give other shares.", "caution": "Some of these results are doubtful; see the notes after them.", "zero_of_the_shifts": "The blank only adds HfO₂ to HfO₂, which should shift nothing, yet its vacuum step lies 0.26 ± 0.05 V from that of the stack with no layer, for an unknown cause. So the zero of these shifts is unsure by about that much, and those from the blank were mostly more negative than the measured ones. This layer's mean shift is negative from the blank and positive from the stack with no layer, so the calculation doesn't show which way it moves a threshold.", "threshold_shift_of_all_cells_V": {"mean": -0.188, "standard_error": 0.069, "cells": 127, "mean_from_the_stack_with_no_layer": 0.077}, "r2SCAN": {"vacuum_step_hafnia_less_silica_eV": -0.518, "slab_gap_eV": 2.986, "highest_filled_state_shares": {"O": 0.96, "Si": 0.0, "Hf": 0.04, "Dy": 0.0, "Ti": 0.0}, "lowest_empty_state_shares": {"O": 0.22, "Si": 0.0, "Hf": 0.04, "Dy": 0.03, "Ti": 0.71}, "threshold_shift_V": -0.904, "largest_force_left_eV_per_angstrom": 0.102, "dopants": {"Dy": {"effective_coordination_number": 5.13, "oxygen_bond_angstrom": 2.257, "share_of_its_oxygens_on_Si": 0.44, "share_of_its_oxygens_on_Hf": 0.52}, "Ti": {"effective_coordination_number": 4.35, "oxygen_bond_angstrom": 1.887, "share_of_its_oxygens_on_Si": 0.3, "share_of_its_oxygens_on_Hf": 0.5}}, "Si_O_Si_bridges": 42, "oxygens_on_one_Si": 12, "O_O_bonds": 0}, "structure_from_the_learned_potentials": {"cell_angstrom": [10.5, 10.5, 29.0], "elements": "O O Si O O O O O O Si Si O Si Si Si O O O Si O O O Si O O O Si Si O O Si O O O Si O Si O O Si O O O O O Si O Si O Si Si O O Si Si Si O O O O O Si O O O O Si Si O O O O Hf Hf O Hf O O Hf O Hf O O Hf Hf O Hf O Hf O O O O O O Hf O O O O O Hf O Hf O O Hf Hf O O Hf O O O O O O O O O Hf O O O O Hf O O Hf Hf Hf O O Hf O Hf Hf O O O O O Hf O O Dy O Dy O O O O O O Dy O Ti O O O Dy Ti Dy Dy O", "tags": "100001000111110101000100000111101001000111011101100111001001000100101010111212121111222121222211111122111121212122212122121122121111222222221122111111111111111111111", "positions_angstrom": [[5.455, 4.287, 10.055], [2.27, 1.735, 8.26], [4.449, 5.534, 6.062], [8.019, 7.15, 5.069], [8.524, 3.012, 6.294], [0.191, 4.735, 10.431], [5.318, 6.712, 5.321], [0.569, 9.319, 8.509], [6.514, 10.289, 7.56], [2.95, 0.774, 9.4], [2.718, 8.371, 13.767], [5.729, 8.734, 9.515], [9.916, 1.226, 11.978], [2.321, 0.698, 12.373], [6.81, 8.898, 8.377], [8.99, 1.828, 13.125], [5.598, 1.404, 5.696], [8.337, 9.027, 9.052], [6.651, 0.181, 5.961], [6.735, 7.722, 7.267], [9.37, 0.597, 7.713], [5.336, 10.178, 11.698], [8.494, 4.187, 7.406], [1.124, 5.967, 8.185], [9.398, 8.479, 6.76], [2.342, 7.92, 7.038], [1.857, 1.486, 6.672], [9.616, 3.57, 10.059], [4.354, 1.358, 9.949], [2.26, 7.559, 12.447], [6.91, 5.412, 15.767], [7.057, 4.287, 8.107], [3.694, 1.622, 12.511], [2.818, 5.676, 5.968], [5.484, 4.293, 8.451], [0.916, 1.398, 12.841], [4.62, 2.615, 6.194], [8.17, 0.663, 5.525], [8.886, 5.684, 6.99], [5.726, 8.702, 11.114], [2.518, 9.952, 13.361], [8.104, 3.781, 10.582], [1.88, 10.378, 6.44], [4.235, 8.06, 14.223], [10.104, 2.144, 10.65], [0.887, 6.09, 9.816], [4.791, 5.529, 7.657], [3.273, 6.52, 11.728], [1.616, 7.993, 14.892], [1.972, 9.331, 7.673], [1.638, 6.504, 6.718], [6.598, 4.921, 12.319], [9.59, 7.706, 12.86], [6.596, 3.846, 11.178], [9.27, 1.555, 6.39], [6.573, 7.714, 5.647], [10.374, 7.306, 10.27], [0.367, 1.914, 6.113], [4.869, 4.063, 5.462], [6.119, 2.329, 11.664], [4.868, 2.918, 7.796], [9.285, 6.987, 6.108], [3.149, 9.836, 8.665], [7.988, 6.028, 14.708], [9.59, 3.572, 8.434], [6.321, 9.27, 5.175], [4.946, 1.256, 11.458], [9.541, 9.507, 8.016], [2.109, 0.464, 10.775], [3.066, 2.214, 5.874], [2.436, 6.157, 10.384], [0.346, 6.641, 5.716], [6.063, 2.954, 17.697], [8.445, 4.484, 19.814], [10.083, 0.515, 20.243], [3.157, 0.688, 22.394], [6.765, 0.57, 20.307], [8.407, 9.78, 21.915], [5.163, 10.155, 19.597], [6.656, 7.375, 23.928], [9.788, 1.759, 18.513], [7.816, 2.842, 18.813], [10.206, 5.765, 20.247], [8.327, 9.403, 16.524], [10.157, 5.936, 22.405], [3.153, 4.562, 23.878], [8.41, 3.271, 23.501], [3.27, 10.267, 16.524], [4.908, 8.523, 23.499], [6.494, 8.494, 20.098], [1.408, 7.052, 22.112], [4.906, 1.807, 22.108], [4.907, 7.054, 22.11], [3.155, 9.812, 23.862], [8.5, 5.775, 18.315], [8.248, 9.611, 19.85], [7.224, 3.957, 16.37], [1.124, 0.674, 18.128], [8.517, 0.256, 18.101], [10.04, 8.495, 20.02], [10.155, 7.374, 23.928], [3.157, 5.935, 22.405], [5.523, 5.258, 14.891], [1.283, 4.435, 19.808], [6.929, 9.06, 15.262], [10.17, 3.204, 19.87], [6.656, 5.938, 22.402], [3.175, 1.634, 17.258], [10.161, 2.122, 23.921], [9.861, 7.94, 16.455], [8.407, 8.526, 23.5], [6.005, 9.645, 17.847], [8.412, 4.53, 21.922], [1.411, 1.806, 22.103], [1.402, 9.778, 21.914], [3.143, 10.443, 20.103], [6.659, 9.818, 23.871], [4.513, 7.317, 18.211], [4.912, 9.779, 21.916], [10.162, 4.564, 23.879], [1.241, 9.807, 19.748], [3.157, 2.118, 23.928], [4.651, 2.594, 16.196], [10.248, 2.932, 16.971], [4.902, 4.528, 21.922], [4.906, 3.271, 23.503], [6.493, 6.676, 16.723], [6.657, 4.565, 23.873], [3.563, 5.609, 18.168], [6.595, 6.965, 18.751], [10.096, 7.136, 18.52], [5.212, 4.577, 18.331], [8.406, 7.055, 22.11], [10.159, 0.687, 22.395], [6.657, 2.124, 23.924], [1.407, 8.522, 23.499], [6.657, 0.689, 22.396], [3.159, 7.372, 23.931], [10.156, 9.816, 23.87], [8.408, 1.806, 22.108], [2.028, 2.564, 15.663], [4.788, 1.504, 18.534], [1.41, 3.27, 23.501], [1.407, 4.526, 21.92], [9.828, 0.122, 15.72], [3.838, 3.995, 14.574], [6.822, 5.67, 20.272], [10.116, 6.664, 14.66], [1.365, 8.38, 18.304], [2.932, 5.099, 16.256], [3.722, 5.354, 12.73], [8.24, 8.216, 18.291], [4.69, 7.466, 11.498], [0.39, 4.632, 15.046], [1.172, 9.498, 16.421], [9.667, 10.174, 11.526], [9.218, 8.377, 11.346], [2.914, 5.624, 20.076], [2.309, 3.368, 18.34], [7.171, 8.199, 11.678], [5.009, 8.649, 16.261], [1.247, 4.149, 16.571], [6.13, 6.669, 13.3], [10.239, 2.122, 14.85], [0.97, 5.53, 17.992]]}, "structure_after_r2SCAN": {"cell_angstrom": [10.5, 10.5, 29.0], "elements": "O O Si O O O O O O Si Si O Si Si Si O O O Si O O O Si O O O Si Si O O Si O O O Si O Si O O Si O O O O O Si O Si O Si Si O O Si Si Si O O O O O Si O O O O Si Si O O O O Hf Hf O Hf O O Hf O Hf O O Hf Hf O Hf O Hf O O O O O O Hf O O O O O Hf O Hf O O Hf Hf O O Hf O O O O O O O O O Hf O O O O Hf O O Hf Hf Hf O O Hf O Hf Hf O O O O O Hf O O Dy O Dy O O O O O O Dy O Ti O O O Dy Ti Dy Dy O", "tags": "100001000111110101000100000111101001000111011101100111001001000100101010111212121111222121222211111122111121212122212122121122121111222222221122111111111111111111111", "positions_angstrom": [[5.456, 4.3, 10.053], [2.27, 1.735, 8.26], [4.449, 5.534, 6.062], [8.019, 7.15, 5.069], [8.524, 3.012, 6.294], [0.164, 4.768, 10.427], [5.318, 6.712, 5.321], [0.569, 9.319, 8.509], [6.514, 10.289, 7.56], [2.948, 0.774, 9.401], [2.64, 8.429, 13.84], [5.727, 8.718, 9.508], [9.932, 1.278, 12.01], [2.324, 0.728, 12.364], [6.81, 8.898, 8.377], [9.024, 1.928, 13.138], [5.598, 1.404, 5.696], [8.332, 9.038, 9.045], [6.651, 0.181, 5.961], [6.735, 7.722, 7.267], [9.37, 0.597, 7.713], [5.36, 10.201, 11.684], [8.494, 4.187, 7.406], [1.124, 5.967, 8.185], [9.398, 8.479, 6.76], [2.342, 7.92, 7.038], [1.857, 1.486, 6.672], [9.609, 3.586, 10.061], [4.352, 1.358, 9.935], [2.185, 7.582, 12.534], [6.775, 5.647, 15.849], [7.057, 4.287, 8.107], [3.701, 1.631, 12.483], [2.818, 5.676, 5.968], [5.484, 4.293, 8.451], [0.938, 1.453, 12.845], [4.62, 2.615, 6.194], [8.17, 0.663, 5.525], [8.886, 5.684, 6.99], [5.722, 8.724, 11.112], [2.506, 9.993, 13.359], [8.097, 3.804, 10.574], [1.88, 10.378, 6.44], [4.151, 8.114, 14.306], [10.118, 2.173, 10.66], [0.849, 6.127, 9.816], [4.791, 5.529, 7.657], [3.215, 6.607, 11.761], [1.51, 8.148, 14.964], [1.972, 9.331, 7.673], [1.638, 6.504, 6.718], [6.574, 4.882, 12.351], [9.596, 7.768, 12.867], [6.592, 3.842, 11.179], [9.27, 1.555, 6.39], [6.573, 7.714, 5.647], [10.325, 7.334, 10.25], [0.367, 1.914, 6.113], [4.869, 4.063, 5.462], [6.144, 2.313, 11.618], [4.868, 2.918, 7.796], [9.285, 6.987, 6.108], [3.149, 9.836, 8.665], [7.834, 6.226, 14.744], [9.59, 3.572, 8.434], [6.321, 9.27, 5.175], [4.948, 1.269, 11.443], [9.541, 9.507, 8.016], [2.104, 0.463, 10.772], [3.066, 2.214, 5.874], [2.38, 6.216, 10.427], [0.346, 6.641, 5.716], [5.894, 3.264, 17.841], [8.334, 4.728, 19.895], [9.965, 0.765, 20.31], [3.028, 0.926, 22.466], [6.642, 0.796, 20.374], [8.278, 10.018, 21.987], [5.034, 10.394, 19.672], [6.526, 7.613, 24.001], [9.666, 2.001, 18.592], [7.679, 3.093, 18.904], [10.092, 6.007, 20.313], [8.258, 9.655, 16.608], [10.027, 6.174, 22.477], [3.024, 4.8, 23.951], [8.281, 3.509, 23.574], [3.171, 10.5, 16.593], [4.779, 8.761, 23.572], [6.348, 8.714, 20.14], [1.279, 7.29, 22.185], [4.776, 2.045, 22.181], [4.778, 7.292, 22.183], [3.026, 10.05, 23.934], [8.386, 5.998, 18.375], [8.1, 9.843, 19.92], [7.079, 4.22, 16.514], [1.02, 0.903, 18.19], [8.426, 0.486, 18.178], [9.901, 8.738, 20.086], [10.026, 7.612, 24.0], [3.028, 6.173, 22.478], [5.397, 5.403, 14.98], [1.172, 4.678, 19.9], [6.85, 9.445, 15.355], [10.057, 3.454, 19.921], [6.527, 6.176, 22.474], [3.033, 1.85, 17.393], [10.032, 2.36, 23.994], [9.757, 8.15, 16.526], [8.278, 8.764, 23.572], [5.888, 9.952, 17.926], [8.283, 4.768, 21.994], [1.282, 2.044, 22.175], [1.273, 10.016, 21.987], [3.003, 10.685, 20.156], [6.53, 10.056, 23.944], [4.385, 7.631, 18.225], [4.783, 10.017, 21.988], [10.032, 4.802, 23.952], [1.11, 10.045, 19.824], [3.028, 2.356, 24.001], [4.52, 2.848, 16.335], [10.12, 3.135, 17.008], [4.773, 4.766, 21.995], [4.777, 3.509, 23.576], [6.382, 6.951, 16.753], [6.528, 4.803, 23.946], [3.391, 5.958, 18.224], [6.455, 7.176, 18.802], [9.958, 7.374, 18.606], [5.066, 4.942, 18.399], [8.276, 7.293, 22.183], [10.03, 0.925, 22.468], [6.528, 2.363, 23.997], [1.278, 8.76, 23.572], [6.528, 0.927, 22.469], [3.03, 7.61, 24.003], [10.027, 10.054, 23.942], [8.279, 2.044, 22.181], [1.924, 2.778, 15.739], [4.635, 1.788, 18.661], [1.28, 3.509, 23.573], [1.278, 4.765, 21.992], [9.792, 0.337, 15.793], [3.676, 4.173, 14.746], [6.713, 5.912, 20.336], [9.973, 6.837, 14.768], [1.251, 8.597, 18.389], [2.79, 5.328, 16.341], [3.762, 5.475, 12.76], [8.104, 8.444, 18.357], [4.614, 7.558, 11.503], [0.282, 4.827, 15.112], [1.1, 9.682, 16.499], [9.655, 10.226, 11.559], [9.192, 8.422, 11.366], [2.779, 5.903, 20.135], [2.151, 3.585, 18.418], [7.154, 8.196, 11.676], [4.948, 8.959, 16.294], [1.092, 4.366, 16.676], [5.947, 6.62, 13.273], [10.239, 2.297, 14.895], [0.858, 5.765, 18.059]]}, "notes_on_the_results": {"known_limit": "Where our DFT code holds a lanthanide's 4f shell in the core, it uses pslibrary's PAW files with an added f projector. That projector was set by agreement with VASP, so a repeat in VASP isn't wholly independent. "}, "run_times": ["melt and quench of 2 cells with the learned potential PET-MAD, 64 runs (165 atoms): 1,990 to 5,839 s each on 4 vCPUs (AMD EPYC, Intel Xeon).", "r²SCAN relaxation in our DFT code, 128 runs (165 atoms): 114 to 1,464 s each on 16 vCPUs (AMD EPYC, Intel Xeon).", "HSE06 single point in our DFT code, 4 runs (165 atoms): 517 to 882 s each on 16 vCPUs (AMD EPYC)."]}